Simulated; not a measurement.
{"formula": "Al2BiSb", "space_group": "I-42d", "property": "point defect", "of": {"defect": "Sb on Al's site"}, "method": {"name": "DD-RSH-CAM supercell at one k-point, with the atoms held where r²SCAN+rVV10 left them after a search in PBEsol, and corrected for its size", "program": "Our DFT code for the hybrid's energies, with VASP 6.6.1 for the search and the defect's orbitals, our DFT code for the band gap and the permittivities, and pydefect 0.10.1 for the correction", "known_error": "This sort of defect wasn't checked systematically, but donors' levels deeper than 0.1 eV were 0.4 eV from measured ones on average, and anion vacancies' 0.2 eV. Those checks against measurement, and any on this hybrid's levels in the notes, took its energies from VASP, and weren't repeated with our DFT code's, which are used here."}, "notes": ["Charges from +2 to −4 were calculated, in a supercell of 48 atoms whose images lie 11.7 Å apart. There, at one mean-value k-point, away from Γ, VASP relaxed 30 defect structures with PBEsol, and then, with r²SCAN+rVV10, the best at each charge that the defect held. A relaxation stops, often at its first step in the second functional, once it is predicted to gain under 4 meV more in the first or 8 meV in the second, and that gain is counted. One that runs out of steps may have up to 50 meV left. The size correction (after Kumagai and Oba) uses a static permittivity of 13.4.", "Only the nearest neighbours are listed, so longer bonds may be left out.", "The remaining notes are on the crystal's structure and ground state.", "The ground state's two gaps alone don't show whether spin–orbit coupling has inverted the bands.", "Without spin–orbit coupling, the gap in r²SCAN+rVV10 of a compound of Pb, Bi or Po can be far wider than the real one, as it is in PbTe and Bi₂Te₃.", "With spin–orbit coupling a gap in r²SCAN+rVV10 is usually too narrow, unless the bands are inverted, so it needn't be nearer the real one than the gap without."], "caution": "Some of these results are doubtful; see the notes after them.", "structure": {"cell": {"a": 6.247, "c": 12.489}, "sites": [["Al", "8d", 0.2591, 0.25, 0.125], ["Bi", "4a", 0, 0, 0], ["Sb", "4b", 0, 0, 0.5]], "relaxed_in": "r²SCAN+rVV10", "starting_structure": "a calculated one from the Alexandria database"}, "values": {"host_band_gap_eV": 1.35, "stable_charges": [2, 1, 0, -1, -2], "transition_levels": [{"charges": "+2/+1", "above_valence_band_eV": 0.47, "below_conduction_band_eV": 0.88}, {"charges": "+1/0", "above_valence_band_eV": 0.72, "below_conduction_band_eV": 0.62}, {"charges": "0/-1", "above_valence_band_eV": 1.32, "below_conduction_band_eV": 0.03}, {"charges": "-1/-2", "above_valence_band_eV": 1.35, "below_conduction_band_eV": 0.0}]}, "ground_state": {"method": "r²SCAN+rVV10", "program": "our DFT code", "energy_above_hull_meV_per_atom": 14, "magnetic_order": "none"}, "notes_on_the_results": {"notes": ["VASP then ran DD-RSH-CAM on five of the defect's structures and on the perfect cell, with the atoms held. Those are the states that were stable in r²SCAN or might become so, and the hybrid hasn't tested any other charge. The valence-band top is the perfect cell's highest level, moved by r²SCAN's step from its k-point to the true top, and the gap of 1.3 eV is DD-RSH-CAM's by our DFT code. These values leave out spin–orbit coupling, which narrows the ground state's gap by 0.39 eV. DD-RSH-CAM's share of exact exchange falls from 100% at short range to 8% at long range, which is the inverse of the crystal's electronic permittivity, and is half way between at 0.4 Å. Our DFT code then ran each of VASP's DD-RSH-CAM supercells again, with its own PAW files, starting from VASP's spins, and sought no other spin. The hybrid's energies and forces, the potentials for its size corrections and the perfect cell's levels are all our DFT code's. VASP's runs give only the shapes and heights of the defect's orbitals, which decide whether a state counts, and the atoms' shares of the spin.", "As the Fermi level rises through the gap, the defect's charge goes from +2 to +1, then 0, then −1, then −2. (+2/+1) lies 0.47 eV above the valence-band top and 0.88 eV below the conduction-band bottom. (+1/0) lies 0.72 eV above the valence-band top and 0.62 eV below the conduction-band bottom. (0/−1) lies 1.32 eV above the valence-band top and 0.03 eV below the conduction-band bottom. (−1/−2) lies 1.35 eV above the valence-band top and 0.00 eV below the conduction-band bottom.", "Counting from the valence-band top, the study from r²SCAN+rVV10's energies, in HSE06's gap of 1.3 eV, has (+2/+1) at 0.38 eV; (+1/0) at 0.73 eV; (0/−1) at 1.21 eV. That puts (+2/+1) 0.89 eV, (+1/0) 0.54 eV and (0/−1) 0.06 eV below HSE06's conduction-band bottom.", "At a charge of +2, it has 2 Sb at 2.85 Å and 2 Bi at 2.93 Å, where Al had 2 Sb at 2.67 Å and 2 Bi at 2.74 Å. At a charge of +1, with one unpaired electron and 80% of the atoms' spin on two Bi and three Sb, it has 2 Sb at 2.90 Å and 2 Bi at 2.96 Å, where Al had 2 Sb at 2.67 Å and 2 Bi at 2.74 Å. At a charge of 0, it has 2 Sb at 2.84 Å, 1 Bi at 2.92 Å and 3 Al at 3.27 to 3.36 Å, where Al had 2 Sb at 2.67 Å and 2 Bi at 2.74 Å (of which 1 Bi is now 3.90 Å away), and lies 1.6 Å off the site. At a charge of −1, with one unpaired electron and 54% of the atoms' spin on one Sb and one Bi, it has 2 Sb at 2.88 Å, 1 Bi at 2.98 Å and 2 Al at 3.23 to 3.50 Å, where Al had 2 Sb at 2.67 Å and 2 Bi at 2.74 Å (of which 1 Bi is now 3.61 Å away), and lies 1.3 Å off the site. At a charge of −2, it has 1 Al at 2.74 Å, 2 Sb at 2.95 to 3.11 Å and 1 Bi at 3.00 Å, where Al had 2 Sb at 2.67 Å and 2 Bi at 2.74 Å (of which 1 Bi is now 3.43 Å away), and lies 1.1 Å off the site, and one Sb atom has moved 1.0 Å away from the defect's site.", "That near the conduction-band bottom, and at so high a charge, (−1/−2) may not lie in the gap at all, given the error of the correction for the cell's size.", "The charge −1 is stable by only 0.02 eV, which is within this method's error, so it may not be stable at all."]}, "run_times": {"this_property": ["Our DFT code, r²SCAN DFPT permittivity and Born charges with their ground state (8 atoms, 5×5×5 k-mesh, 9×9×9 k-mesh for the density and further k-points of its own for the field's response): 66 s on 16 vCPUs (AMD EPYC).", "Our DFT code, RPA@r²SCAN dielectric matrix at one q-point with its ground state (8 atoms, 4 k-points, 1,017 empty bands, 150 eV screening cutoff): 17 s on 16 vCPUs (AMD EPYC).", "Our DFT code, DD-RSH-CAM single point (8 atoms, 75 k-points): 3.7 min on 16 vCPUs (Intel Xeon).", "Our DFT code, DD-RSH-CAM's screened stand-in single point with band energies (8 atoms, 75 k-points, bands at 3 k-points): 69 s on 16 vCPUs (AMD EPYC).", "Our DFT code, r²SCAN single point, 2 runs (8 atoms): 5 s (36 k-points) and 8 s (147 k-points) on 4 vCPUs (AMD EPYC).", "Our DFT code, r²SCAN single point with band energies, 2 runs (8 atoms, 36 k-points): 6 s (bands at 14 k-points) and 10 s (bands at 49 k-points) on 4 vCPUs (AMD EPYC).", "Our DFT code, HSE06 single point with band energies (8 atoms, 75 k-points, bands at 3 k-points): 60 s on 16 vCPUs (AMD EPYC).", "Our DFT code, r²SCAN single point with band energies (8 atoms, 75 k-points, bands at 4 k-points): 6 s on 4 vCPUs (AMD EPYC).", "Our DFT code, r²SCAN DFPT Γ-point phonons, permittivity and Born charges with their ground state (8 atoms, 5×5×5 k-mesh, 9×9×9 k-mesh for the density and further k-points of its own for the field's response): 75 s on 16 vCPUs (AMD EPYC).", "pydefect, finite-size charge corrections, 38 runs: 2 to 3 s each on 4 vCPUs, summing to 89 s.", "Our DFT code, DD-RSH-CAM single point of a supercell, 6 runs (48 atoms, 1 k-point): from 71 s to 7.8 min (spin-polarised) on 4 vCPUs (Intel Xeon), summing to 27 min.", "Its runs, timed or not, include those on the perfect crystal, and the semilocal search for the defect's structures."]}}